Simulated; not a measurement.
{"property": "adsorption energy", "adsorbate": "MeSH", "adsorbate_name": "methanethiol", "adsorbate_formula": "CH4S", "surface": "TiN(111), with a full layer of NH in the places of the next N", "series": ["Adsorption of H2S and the thiols, RSH, on TiN(111), with a full layer of NH in the places of the next N, changing the group R", "Adsorption of MeSH on TiN(111), changing how the surface is ended"], "definition": "The energy of the slab with one adsorbate, less those of the relaxed clean slab and the free adsorbate, so that a negative one means binding. It has no zero-point, thermal or spin–orbit term.", "method": "Plane-wave PAW DFT, with a dipole correction and Gaussian smearing of 0.2 eV, extrapolated to none. r²SCAN+rVV10 relaxed the slabs at a cutoff of 570 eV with a shifted 2×2 mesh, and their energies are single points with a shifted 3×3 mesh. rev-vdW-DF2 and vdW-DF2 each relaxed the lowest structure and its references again, with no search of its own (so a looser form may be lower in it) and with the slab scaled to its own lattice, at 510 eV (570 for vdW-DF2). The free adsorbate is in a box, at Γ with 0.01 eV of smearing. The DFT code's cutoffs are the middle of a smooth edge, and its single points have its search for lower electronic states. The slab's runs have no spin.", "slab": "The slab was cut from the bulk crystal, with 7 atomic layers, of which 4 are Ti. The lowest 3 are held at the bulk's places. A held layer of O covers its back. Its cell has 48 Ti, 48 N, 12 H and 12 O, and one adsorbate on one side, which is 1.08 per nm².", "search": "The learned potential PET-MAD with D3 and another learned potential proposed poses from 208 starts and 48 further moves. DFT took a few steps in 10 trials, and went on to relax 4. The search was for the whole molecule, and didn't look for its reactions, whose products may lie much lower. Starts were put in contact, so a barrier may lie between the gas and a structure here.", "known_errors": "This sort of face wasn't checked against measurements. On others r²SCAN+rVV10 mostly bound small adsorbates too strongly, with mean errors of 23% for atoms, radicals and CO on bare metals, 31% for other molecules there and 41% on bare conducting compounds. Against the RPA on its own structures, on Cu, Ru, Mo and TiN, r²SCAN+rVV10 bound molecules more strongly by 0.42 eV on average (44%, in 38 cases), and atoms and radicals by 0.45 eV (12%, in 17). rev-vdW-DF2 did so by 21% and 13%. In 70 random cases, two searches that were at least as thorough as this one differed by over 0.05 eV in five (by up to 1.2 eV, or about 50%), and in a sixth only one of them found a minimum with the molecule whole. So a lower structure is missed in a few per cent or more. In 25 cases, 1.3 to 2 times the area moved the energy by 0.02 eV on average (1%), and 0.19 at most. On ten metallic faces two more held layers moved CO's and O's energies by 0.06 eV on average (2%), and by 0.13 at most.", "notes": ["The full, ordered layer is an idealised ending."], "adsorption_energy_eV": {"r²SCAN+rVV10": -0.34, "rev-vdW-DF2": -0.29, "vdW-DF2": -0.29}, "agreement": "The 3 functionals agree on the sign. They span 0.05 eV, or 15% of r²SCAN+rVV10's value.", "in_r²SCAN+rVV10": {"geometry": {"about": "A bond here is a distance within 0.4 Å of the sum of two covalent radii, or 0.3 Å with H.", "binding": "No atom of it is within bonding distance of the surface, and it has no ordinary hydrogen bond.", "pair_that_comes_nearest_to_a_bond_ang": {"adsorbate H to surface H": 2.04}, "height_of_its_lowest_S_over_the_outermost_N_ang": 3.23, "its_most_changed_bonds_free_and_adsorbed_ang": {"S–H": [[1.342, 1.349]], "S–C": [[1.813, 1.815]], "C–H": [[1.087, 1.089], [1.088, 1.09], [1.088, 1.088]]}, "largest_move_in_the_slab_but_for_H_ang": {"Ti": 0.03}, "shortest_distance_to_its_periodic_images_ang": 8.09}, "parts_of_the_energy_eV": {"straining_the_slab": 0.03, "straining_the_adsorbate": 0.0, "joining_the_two_in_those_shapes": -0.37}, "rVV10's_term_within_the_whole_eV": -0.21, "bader_charges_e": {"net_on_the_adsorbate's_atoms": -0.01}, "dipole_of_the_free_adsorbate_debye": 1.59, "work_function_clean_and_covered_eV": [2.49, 2.86], "vibrations": {"about": "Harmonic and unscaled. The slab is fixed. Modes against the surface are rough, and those under 100 cm⁻¹ aren't listed.", "free_per_cm": [3139, 3135, 3045, 2685, 1483, 1469, 1348, 1098, 976, 801, 710, 241], "adsorbed_per_cm": [3133, 3111, 3027, 2608, 1476, 1461, 1345, 1103, 984, 822, 710, 393, 154, 103], "change_of_zero_point_energy_on_adsorption_eV": 0.03}, "structure": {"about": "In Å, from the slab's nearest atom, with z along the outward normal.", "cell_ang": [[10.347, 0.0, 0.0], [-5.174, 8.961, 0.0], [0.0, 0.0, 31.0]], "adsorbate": ["C 0.95 -1.76 2.26", "S 1.83 -0.17 2.22", "H 1.50 -2.53 1.73", "H 0.87 -2.04 3.31", "H -0.05 -1.67 1.85", "H 1.84 -0.04 0.88"], "nearest_atoms_of_the_slab": ["H 0.00 0.00 0.00", "H 2.83 -1.61 0.00", "H 2.79 1.56 -0.01", "H 0.09 -3.09 0.00", "N 0.12 -0.06 -1.01", "N 2.72 1.44 -1.01", "N 2.72 -1.56 -1.01", "H 2.72 -4.57 0.00", "H -2.49 -1.55 0.00", "N 0.12 -3.05 -1.01", "Ti 0.99 -1.55 -2.05", "Ti 0.99 1.44 -2.07", "Ti 3.58 -0.05 -2.08", "H 0.12 2.91 0.01", "H 5.28 -0.07 0.01", "N 2.71 -4.54 -1.01", "N -2.46 -1.55 -1.01"]}}, "as_the_other_functionals_relaxed_it": {"rev-vdW-DF2": {"lattice_longer_by_percent": 0.1, "distance_from_its_H_to_H_ang": 2.05}, "vdW-DF2": {"lattice_longer_by_percent": 2.5, "distance_from_its_H_to_H_ang": 2.19}}, "orbital_levels_from_the_vacuum_eV": {"about": "An empty level within 1.2 eV of the vacuum is left out.", "r²SCAN+rVV10": {"free_adsorbate": {"highest_filled": -5.79}}}, "runs_below": "They are those on the slab with its adsorbate, and any that ran out of memory. The references' had like inputs, and are left out with their warnings. The first steps were stopped after six on purpose, which the DFT code can call a failure.", "run_times": ["relaxations with a learned potential, and not DFT (126 atoms): 23 s on one shared H100.", "search for poses with the learned potential PET-MAD-S 1.6.0 and D3 (126 atoms): 937 s on 16 vCPUs (AMD EPYC).", "r²SCAN+rVV10 first steps from several poses in the DFT code, 3 runs (126 atoms): 1,205 to 2,278 s each on 8 vCPUs (Intel Xeon).", "r²SCAN+rVV10 relaxation, 2 runs (126 atoms): 574 to 1,021 s each on 8 vCPUs (Intel Xeon).", "r²SCAN+rVV10 forces at displaced structures, for vibrations, in the DFT code (126 atoms): 8,928 s on 8 vCPUs (Intel Xeon).", "run in the DFT code that needed more memory, 2 runs: 398 to 617 s each on 8 vCPUs (AMD EPYC).", "r²SCAN+rVV10 single point (126 atoms): 507 s on 16 vCPUs (Intel Xeon).", "r²SCAN+rVV10 single point (126 atoms): 646 s on 8 vCPUs (Intel Xeon).", "rev-vdW-DF2 relaxation (126 atoms): 558 s on 8 vCPUs (AMD EPYC).", "rev-vdW-DF2 single point (126 atoms): 480 s on 8 vCPUs (Intel Xeon).", "vdW-DF2 relaxation (126 atoms): 693 s on 8 vCPUs (Intel Xeon).", "vdW-DF2 single point (126 atoms): 203 s on 8 vCPUs (Intel Xeon)."]}